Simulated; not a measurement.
{"formula": "TmTe", "space_group": "Fm-3m", "property": "the optical frequencies, with the atoms that move in each", "method": {"name": "lattice dynamics at Γ, starting from the crystal as relaxed in r²SCAN0", "program": "our DFT code", "run_in": "r²SCAN0", "as_run": ["Our DFT code calculated the vibrations at Γ from displacements in r²SCAN0, for the relaxed crystal, in its magnetic order and averaged over that order's domains. The force constants come from a coarser k-mesh than usual, on which soft polar vibrations come out too soft."], "in_general": "The harmonic frequencies at the zone centre of the primitive cell are calculated in the ground state's own method and magnetic order, for a metal or an insulator. They leave out the longitudinal shift, anharmonicity and the rest of the zone, so they can't show that a crystal is stable. Against 15 or more crystals' measurements, r²SCAN's and HSE06's highest frequency was typically 2 or 3% off, more if soft. Our DFT code gives the force constants, or VASP the forces on displaced atoms, from which our own scripts take them. The scripts impose the crystal's symmetry and the acoustic sum rule, and find the modes.", "caveats": ["Its ground states have the 4f electrons of Tm in the valence, without multiplets, so a moment is a spin moment alone. The real Tm²⁺ ion also has a larger orbital moment."]}, "values": {"lowest_optical_vibration_at_Γ_in_cm⁻¹": 105, "highest_vibration_at_Γ_without_the_longitudinal_shift_in_cm⁻¹": 105}, "structure": {"cell": {"a": 6.397}, "sites": [["Tm", "4a", 0, 0, 0], ["Te", "4b", 0.5, 0.5, 0.5]], "relaxed_in": "r²SCAN0", "starting_structure": "a measured one from the Crystallography Open Database"}, "notes_on_the_results": {"notes": ["Our DFT code calculated the vibrations at Γ from displacements in r²SCAN0, for the relaxed crystal, in its magnetic order and averaged over that order's domains. The force constants come from a coarser k-mesh than usual, on which soft polar vibrations come out too soft.", "Optical vibrations at Γ in cm⁻¹: 105 (×3). Its kinetic energy is 57% Te and 43% Tm.", "Each element's frequency in cm⁻¹, if one of its atoms moved in every primitive cell, all in step, with the other atoms held, as a root mean square over sites and directions: Tm 69 and Te 79. The root mean square of all the frequencies at Γ, with the three acoustic ones as zero, is 74 cm⁻¹."]}, "run_times": {"this_calculation": ["Our DFT code, r²SCAN0 finite-difference Γ-point phonons with their ground state, with its SCF unconverged (8 atoms, 18 k-points, spin-polarised): 1.7 h on 32 vCPUs (AMD EPYC).", "Our DFT code, r²SCAN0 finite-difference Γ-point phonons with their ground state (8 atoms, 18 k-points, spin-polarised): 46 min on 32 vCPUs (AMD EPYC).", "Together these used 80 vCPU-hours."]}}